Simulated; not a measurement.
{"formula": "Ti2TaTe6", "space_group": "C2/m", "property": "one free layer's structure and bands, and the energy to peel it off the crystal", "method": {"name": "r²SCAN+rVV10", "program": "dft", "known_error": "In our tests its exfoliation energies lay within the wide scatter of measurements for three crystals and 35% under the one measurement for a fourth, and of gapless layers only graphene has been compared, whose work function it put 0.3 eV too low."}, "notes": ["The layer's values leave out spin–orbit coupling.", "The shortest contact between the crystal's layers is Te–Te.", "The layer was relaxed with about 14 Å of vacuum between its images, keeping its symmetry, and wasn't tested for distortions or unstable vibrations. Its cell is converged to about 0.3% by its stress, with any steps made between relaxations in fixed cells.", "The space group and the ground state are the bulk crystal's, as are the sizes of the errors in the later notes, though their warnings about the method hold for the layer too."], "values": {"exfoliation_energy_meV_per_Å2": 22.8, "exfoliation_energy_meV_per_atom": 93, "layer_band_gap_eV": 0.0, "layer_states_at_fermi_level_per_eV_per_atom": 0.48, "layer_work_function_eV": 4.74, "layer_magnetic_order": "none", "layer_thickness_between_outermost_nuclei_Å": 3.51, "layer_strain_when_freed_percent": {"least": -0.3, "greatest": -0.2}, "layer_spacing_in_the_crystal_Å": 6.73, "shortest_contact_between_layers_Å": 3.89}, "structure": {"free_layer": {"layer_group_in_its_standard_setting": "c2/m11", "cell": {"a": 3.748, "b": 9.903, "gamma": 100.91}, "columns": ["element", "x", "y", "height_Å"], "atoms": [["Ti", 0.3327, 0.6655, -0.005], ["Ti", 0.6673, 0.3345, 0.005], ["Ta", 0.0, 0.0, 0.0], ["Te", 0.5567, 0.1134, -1.754], ["Te", 0.8882, 0.7764, -1.74], ["Te", 0.222, 0.4439, -1.728], ["Te", 0.778, 0.5561, 1.728], ["Te", 0.1118, 0.2236, 1.74], ["Te", 0.4433, 0.8866, 1.754]], "relaxed_in": "r²SCAN+rVV10"}, "bulk_crystal": {"cell": {"a": 14.957, "b": 3.757, "c": 9.361, "beta": 110.21}, "sites": [["Ti", "4i", 0.3333, 0, 0.666], ["Ta", "2a", 0, 0, 0], ["Te", "4i", 0.0261, 0, 0.3091], ["Te", "4i", 0.3071, 0, 0.3593], ["Te", "4i", 0.3571, 0, 0.9736]], "relaxed_in": "r²SCAN+rVV10", "starting_structure": "a calculated one from the Alexandria database"}}, "ground_state": {"method": "r²SCAN+rVV10", "program": "dft", "energy_above_hull_meV_per_atom": 11, "magnetic_order": "none"}, "run_times": {"this_property": ["r²SCAN+rVV10 single point, 13 runs (9 atoms): from 13 s (90 k-points, cell with vacuum) to 44 s (900 k-points) on 16 vCPUs (AMD EPYC), summing to 6.8 min.", "r²SCAN+rVV10 relaxation in a fixed cell, 5 runs (9 atoms, 90 k-points, cell with vacuum): from 17 s to 23 s (both of those: 4 steps) on 16 vCPUs (AMD EPYC), summing to 1.7 min.", "r²SCAN+rVV10 single point with band energies (9 atoms, 90 k-points, bands at 96 k-points, cell with vacuum): 24 s on 16 vCPUs (AMD EPYC).", "Together these used 2.4 vCPU-hours."]}}